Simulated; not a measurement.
{"material": "amorphous As₁₆Sb₁₀Te₄₈.₈Se₂₅.₂", "family": "chalcogenide glasses", "design": {"Ge": 0, "As": 16, "Sb": 10, "Si": 0, "Ga": 0, "chalcogens": {"Te": 66, "Se": 34}}, "nominal_atomic_percent": {"As": 16, "Sb": 10, "Te": 48.84, "Se": 25.16}, "method": "One small cell of this glass, which a learned potential quenched from the melt. r²SCAN-D3 in the DFT code relaxed the atoms without spin, in a cell whose volume the potential had set, and HSE06 was run on the result. A gap lies between a cell's highest filled and lowest empty levels at Γ. The gap without tail states leaves about four orbitals per hundred atoms out of each band. The formation energy is from the elements' crystals, with no correction. The quench is many orders of magnitude faster than any real melt's, and the glass has no hydrogen or pores, so a deposited film may be denser or lighter. This composition may crystallise or unmix when it is really melted. In tests r²SCAN-D3 lowered the potential's resting cells by 20 to 75 meV/atom, so the potential's structures are approximate. No glass with Sb and without Ge was compared with measurements. In such selenides this potential has given Sb four Se at 2.72 Å, where measured Ge–Ga–Sb–Se glasses have three at 2.58 Å, so this network may be its artefact.", "check_against_measurements": "None of these values has been checked against measurements.", "atoms_in_the_cell": {"As": 12, "Sb": 8, "Se": 20, "Te": 38}, "shows_crystalline_order": false, "formation_energy_ev_per_atom": 0.017, "r2scan_gap_ev": 0.349, "r2scan_gap_without_tail_states_ev": 1.19, "hse06_gap_ev": 0.513, "hse06_gap_without_tail_states_ev": 1.553, "relaxation": {"converged": true, "steps": 51, "energy_change_ev": -3.963, "largest_force_left_ev_per_angstrom": 0.055}, "structure_from_the_learned_potential": {"cubic_cell_side_angstrom": 13.726, "positions_angstrom": {"As": [[11.662, 9.058, 3.028], [9.028, 0.173, 12.429], [6.969, 2.753, 13.209], [7.089, 0.396, 0.341], [12.64, 9.594, 6.463], [1.906, 1.725, 6.079], [5.15, 7.775, 2.634], [7.204, 7.431, 11.411], [4.109, 4.974, 6.996], [2.386, 8.408, 7.173], [8.58, 2.561, 5.974], [13.182, 2.094, 3.783]], "Sb": [[10.585, 8.169, 9.634], [1.145, 13.624, 10.22], [10.49, 12.251, 2.165], [7.842, 11.42, 9.949], [4.124, 11.097, 9.087], [9.172, 7.5, 1.073], [6.779, 11.829, 3.843], [5.641, 1.87, 4.099]], "Se": [[4.117, 8.322, 8.761], [9.578, 5.011, 2.036], [3.473, 3.426, 5.117], [4.022, 3.576, 8.918], [9.128, 6.336, 12.217], [4.605, 13.248, 3.812], [6.435, 11.575, 7.791], [10.453, 9.547, 7.378], [13.547, 2.927, 6.032], [11.777, 7.718, 1.03], [6.502, 6.301, 4.019], [0.686, 2.572, 9.851], [9.344, 8.892, 3.49], [7.983, 8.05, 9.214], [9.28, 2.6, 12.513], [1.513, 0.814, 3.87], [7.456, 0.193, 10.611], [7.724, 4.586, 7.06], [1.103, 7.373, 13.493], [6.611, 1.266, 6.414]], "Te": [[1.149, 3.443, 0.276], [12.06, 2.57, 10.776], [0.491, 11.064, 0.595], [3.783, 0.136, 13.684], [2.853, 6.658, 3.319], [1.641, 5.855, 7.191], [9.728, 12.747, 6.443], [5.154, 6.436, 0.255], [0.235, 12.89, 7.587], [4.977, 9.801, 5.025], [3.841, 0.279, 9.577], [0.267, 8.999, 8.749], [11.467, 12.733, 10.475], [11.726, 0.666, 0.852], [3.387, 8.175, 12.639], [6.742, 7.922, 5.99], [11.87, 12.814, 4.723], [1.461, 9.0, 3.56], [12.733, 7.289, 4.908], [11.688, 10.597, 12.112], [8.97, 10.587, 13.506], [8.512, 0.659, 2.567], [2.978, 10.718, 1.883], [0.206, 4.421, 2.659], [2.462, 11.684, 6.521], [0.748, 0.062, 0.142], [11.532, 5.701, 8.522], [10.145, 1.421, 7.793], [12.116, 4.655, 12.676], [7.923, 3.864, 9.502], [10.504, 5.818, 5.986], [1.606, 10.601, 10.93], [5.68, 5.209, 10.386], [7.217, 4.183, 1.735], [13.688, 6.499, 11.342], [6.385, 10.752, 1.226], [5.641, 10.615, 11.555], [3.866, 2.709, 0.883]]}}, "structure_relaxed_by_dft": {"cubic_cell_side_angstrom": 13.726, "positions_angstrom": {"As": [[11.101, 9.09, 3.418], [8.702, 0.622, 12.446], [5.915, 2.711, 13.259], [6.792, 0.569, 0.36], [12.8, 9.669, 6.6], [1.738, 0.866, 5.607], [4.577, 7.929, 2.405], [7.238, 7.536, 11.221], [4.472, 3.791, 7.385], [3.017, 7.767, 6.98], [8.749, 2.847, 6.033], [12.921, 1.787, 3.547]], "Sb": [[10.539, 8.076, 9.579], [1.014, 0.218, 10.565], [11.624, 11.393, 0.815], [7.858, 11.508, 10.084], [4.164, 11.178, 8.999], [8.817, 7.414, 1.13], [7.28, 12.043, 4.098], [6.119, 1.942, 4.445]], "Se": [[4.337, 8.493, 8.879], [9.198, 4.906, 1.816], [4.055, 3.461, 5.045], [3.277, 1.795, 7.966], [9.264, 6.665, 12.071], [5.025, 13.367, 3.911], [6.543, 11.643, 7.89], [10.585, 9.753, 7.466], [0.1, 2.69, 5.643], [11.398, 7.989, 1.261], [6.014, 6.483, 3.706], [0.56, 2.75, 10.064], [8.921, 8.375, 3.803], [8.03, 8.073, 8.994], [8.858, 3.07, 12.196], [0.74, 13.651, 3.525], [7.535, 0.329, 10.379], [7.795, 4.892, 6.817], [0.997, 7.559, 0.037], [7.017, 1.383, 6.818]], "Te": [[1.473, 3.652, 0.111], [11.902, 3.03, 10.973], [1.093, 11.187, 13.631], [4.658, 13.031, 13.033], [2.228, 7.096, 3.295], [2.336, 5.353, 7.737], [10.448, 13.186, 7.416], [4.932, 6.409, 0.235], [0.631, 13.097, 7.545], [4.958, 10.057, 4.919], [3.968, 0.806, 10.378], [0.389, 8.345, 8.512], [11.578, 13.318, 10.661], [11.868, 0.478, 0.412], [3.2, 8.104, 12.578], [5.696, 7.629, 6.008], [10.95, 12.983, 4.648], [1.142, 9.677, 3.555], [12.631, 7.497, 5.075], [11.984, 10.791, 11.67], [8.891, 11.105, 13.643], [8.987, 0.362, 2.981], [2.887, 11.135, 2.05], [0.844, 3.761, 2.871], [2.721, 11.424, 6.532], [0.934, 0.394, 13.707], [11.37, 5.595, 8.267], [10.654, 2.265, 7.832], [12.321, 4.661, 13.196], [7.991, 3.837, 9.835], [9.979, 6.215, 5.971], [1.263, 10.315, 10.194], [5.846, 5.338, 10.552], [6.783, 4.08, 1.678], [13.172, 6.905, 11.81], [6.768, 10.656, 1.666], [5.698, 10.657, 11.902], [3.872, 2.283, 1.153]]}}, "run_times": ["a learned potential's quench at 0.5 K/ps in LAMMPS, 4 melts to a run, 4 runs (399 to 401 atoms): 4,709 to 5,211 s each on 4 vCPUs (AMD EPYC).", "a learned potential's quench of 6 small cells in LAMMPS (78 atoms): 169 s on 4 vCPUs (AMD EPYC).", "r²SCAN-D3 relaxation, 6 runs (78 to 82 atoms): 190 to 828 s each on 16 vCPUs (Intel Xeon).", "r²SCAN-D3 single point, 6 runs (78 to 82 atoms): 15 to 31 s each on 16 vCPUs (Intel Xeon).", "HSE06 single point, 6 runs (78 to 82 atoms): 45 to 78 s each on 16 vCPUs (Intel Xeon)."]}